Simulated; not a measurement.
{"formula": "Sr2Ca(AsO4)2", "space_group": "R-3m", "property": "dielectric response", "method": {"name": "r²SCAN perturbation theory, at 0 K", "program": "dft", "known_error": "In our tests against measurements, in r²SCAN, electronic permittivities of main-group and closed-shell compounds were typically 4% too high (65 crystals)."}, "notes": ["The indices and the reflectance, at normal incidence, hold well below the gap and above the vibrations, and the polarisability is by Clausius and Mossotti's relation. A single permittivity is a mean over directions, and the single index and the reflectance follow from the mean electronic permittivity. The principal indices are listed lowest first, and the birefringence is their spread.", "Tensors have x along a and y in the plane of a and b, and a Born tensor is that of the atom at its site's listed position, with a row for each direction of the field. An element's sites are numbered in the structure's order.", "The listed frequencies are harmonic, at Γ and transverse, with each degenerate set given once, and a negative one is imaginary. Stability away from Γ wasn't calculated.", "The remaining notes are on the crystal's structure and ground state.", "The gap in r²SCAN is typically 20 to 30% too narrow, by our tests."], "caution": "Some of these results are doubtful; see the notes after them.", "values": {"static_permittivity": null, "electronic_permittivity": 3.17, "ionic_permittivity": null, "refractive_index": 1.78, "principal_refractive_indices": [1.775, 1.775, 1.794], "birefringence": 0.02, "reflectance_below_the_gap": 0.079, "electronic_polarisability_Å3_per_formula_unit": 17.7, "static_permittivity_tensor": null, "electronic_permittivity_tensor": [[3.15, 0, 0], [0, 3.15, 0], [0, 0, 3.22]], "born_charges_e": [{"site": "Sr", "mean": 2.69, "tensor": [[2.49, 0, 0], [0, 2.49, 0], [0, 0, 3.1]]}, {"site": "Ca", "mean": 2.54, "tensor": [[2.59, 0, 0], [0, 2.59, 0], [0, 0, 2.43]]}, {"site": "As", "mean": 3.3, "tensor": [[3.27, 0, 0], [0, 3.27, 0], [0, 0, 3.37]]}, {"site": "O1", "mean": -1.78, "tensor": [[-1.34, 0, 0], [0, -1.34, 0], [0, 0, -2.65]]}, {"site": "O2", "mean": -1.83, "tensor": [[-2.1, 0.34, 0.26], [0.34, -1.71, -0.15], [0.29, -0.17, -1.68]]}], "infrared_active_frequencies_cm-1": [-55, 99, 188, 192, 231, 358, 372, 379, 802, 827, 920], "permittivity_that_each_adds": null, "other_optical_frequencies_cm-1": [76, 119, 123, 132, 135, 148, 221, 310, 398, 479, 799, 840, 901], "highest_polar_longitudinal_frequency_cm-1": 978}, "structure": {"cell": {"a": 5.554, "c": 19.77}, "sites": [["Sr", "6c", 0, 0, 0.2015], ["Ca", "3a", 0, 0, 0], ["As", "6c", 0, 0, 0.4035], ["O", "6c", 0, 0, 0.3193], ["O", "18h", 0.1669, 0.8331, 0.0982]], "relaxed_in": "r²SCAN", "starting_structure": "a calculated one, made by putting other elements into a structure from the Materials Project or the Crystallography Open Database and relaxing it with the learned potential PET-OMat"}, "ground_state": {"method": "r²SCAN", "program": "dft", "energy_above_hull_meV_per_atom": 18, "magnetic_order": "none"}, "notes_on_the_results": {"notes": ["The static permittivity is too unsure to count as a result. A vibration at Γ is imaginary, at 55i cm⁻¹, so in r²SCAN the crystal would distort, unless zero-point motion or heat holds it. The ions' response holds only at a minimum. Moving the atoms along the vibration at 55i cm⁻¹ would lower the space group to Cm or C2, or further, depending on how its components are combined. From the electrons and the real vibrations alone, the static permittivity would be 14.1 in the plane of a and b and 9.06 along c, with a mean of 12.4. That leaves out a polar vibration that came out imaginary or at zero, so a real crystal's value may be far higher for a field along that vibration's dipole.", "The lowest optical vibration's kinetic energy is 54% O and 46% Ca, and the highest one's 89% O and 11% As.", "By site, the lowest vibration's kinetic energy is 46% Ca and 45% O1.", "The structure's symmetry forbids piezoelectricity."]}, "run_times": {"this_property": ["r²SCAN DFPT Γ-point phonons, permittivity and Born charges with their ground state (13 atoms, 4×4×4 k-mesh, further k-points of its own for the field's response): 28 s on 16 vCPUs (AMD EPYC)."]}}